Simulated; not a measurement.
{"formula": "Ni5CuAl2", "space_group": "I4/mmm", "property": "Bader charges", "method": {"name": "r²SCAN, with Bader's analysis of the density", "program": "our DFT code", "known_error": "In our tests on over 100 crystals, our DFT code's and VASP's mean charges of an element differed by 0.01 e in the median, and by about 0.3 e at most, in perchlorates, where our DFT code's match a calculation with all the electrons."}, "notes": ["Sites are numbered by element in the order of the structure's list, and are given only where an element's atoms differ by 0.05 e or more.", "A Bader charge is not an oxidation state: in a salt it's usually smaller, and in an alloy it also counts how the atoms share the space.", "Our own script averages the atoms' charges, and gives any maximum of the density on a bond between two like atoms of a non-metal or metalloid to those atoms.", "Electrons between the atoms, as in an electride, count as an atom's unless the density has a maximum there."], "caution": "The crystal's structure or ground state is in some doubt; see the notes after the results.", "structure": {"cell": {"a": 5.064, "c": 6.911}, "sites": [["Ni", "2a", 0, 0, 0], ["Ni", "8f", 0.25, 0.25, 0.25], ["Cu", "2b", 0, 0, 0.5], ["Al", "4c", 0, 0.5, 0]], "relaxed_in": "r²SCAN", "starting_structure": "a calculated one from the Alexandria database"}, "values": {"mean_charges_e": {"Ni": -0.71, "Cu": -0.45, "Al": 2.01}, "charges_of_unlike_sites_e": {"Ni1": -0.63, "Ni2": -0.73}, "mean_basin_volumes_Å3": {"Ni": 13.2, "Cu": 12.3, "Al": 5.2}}, "ground_state": {"method": "r²SCAN", "program": "our DFT code", "energy_above_hull_meV_per_atom": 7, "magnetic_order": "ferromagnetic"}, "notes_on_the_results": {"notes": ["The remaining notes are on the crystal's structure and ground state.", "DFT often gives a metal weak moments that the real one lacks, so this one's may not be real."]}, "run_times": {"this_property": ["Our DFT code, r²SCAN single point with Bader charges (8 atoms, 10×10×10 k-mesh, spin-polarised): 68 s on 4 vCPUs (AMD EPYC)."]}}